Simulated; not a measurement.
{"formula": "Na3NiPd3O8", "space_group": "C2/m", "property": "effective masses", "method": {"name": "r²SCAN+U without spin–orbit coupling or phonons, as the bare bands' conductivity masses, averaged over each edge's carriers at 300 K", "program": "The DFT code and BoltzTraP2 26.3.1"}, "notes": ["A carrier's mass is the harmonic mean over directions.", "The distance to the next band is the least at one k-point, among the states within 0.1 eV of the edge.", "The moments are held in their order, which a real crystal may have lost at 300 K. Another order, even of nearly the same energy, can halve or double a heavy mass.", "Values are capped at 50 mₑ. A heavier mass is only rough, and the interpolation's noise can make it far too light.", "These masses can depend strongly on the U, and with the same U two codes differed by a quarter in one of our tests. Real carriers in such a crystal may hop as small polarons, which are left out.", "The remaining notes are on the crystal's structure and ground state.", "r²SCAN+U can choose the wrong magnetic order, or give one to a crystal that really has none."], "caution": "Some of these results are doubtful; see the notes after them.", "structure": {"cell": {"a": 10.783, "b": 6.048, "c": 6.322, "beta": 122.88}, "sites": [["Na", "2a", 0, 0, 0], ["Na", "4e", 0.25, 0.25, 0], ["Ni", "2c", 0, 0, 0.5], ["Pd", "2d", 0, 0.5, 0.5], ["Pd", "4f", 0.25, 0.25, 0.5], ["O", "4i", 0.2315, 0, 0.695], ["O", "4i", 0.247, 0, 0.2852], ["O", "8j", 0.0264, 0.2531, 0.3111]], "relaxed_in": "r²SCAN+U (U = 2.4 eV on Ni)", "starting_structure": "a calculated one from the Alexandria database"}, "values": {"electron_mass_mₑ": 1.4, "electron_masses_by_direction_mₑ": {"at 5° from [10−1]": 1.1, "along b": 1.5, "at 26° from the normal to the ab plane": 1.6}, "electron_density_of_states_mass_mₑ": 2.0, "effective_density_of_conduction_states_at_300_K_per_cm3": 7.2e+19, "distance_to_the_next_conduction_band_of_its_spin_eV": 0.03, "hole_mass_mₑ": 3.1, "hole_masses_by_direction_mₑ": {"along b": 1.4, "along c": 4.1, "normal to the bc plane": "over 50"}, "hole_density_of_states_mass_mₑ": 4.7, "effective_density_of_valence_states_at_300_K_per_cm3": 2.5e+20, "distance_to_the_next_valence_band_of_its_spin_eV": 0.05}, "ground_state": {"method": "r²SCAN+U", "program": "dft", "energy_above_hull_meV_per_atom": 66, "magnetic_order": "antiferromagnetic"}, "notes_on_the_results": {"notes": ["Holes: 1.40 mₑ along b, 4.13 along c and over 260 normal to the bc plane, with a harmonic mean of 3.12. Their density-of-states mass, with all bands and valleys, is 4.67 mₑ. At the edge's own wavevector, the next band of its spin lies 0.15 eV lower. Among the states within 0.1 eV of the edge, that vertical distance falls to about 0.05 eV.", "The gap of these bands, 0.70 eV, is well under HSE06's, 1.81, but HSE06 can overstate the gaps of such compounds, so either may be the nearer.", "The magnetic cell is twice as large as the crystal's primitive cell. That folds the bands, so the next band can be the same one, brought from another wavevector.", "The remaining notes are on the crystal's structure and ground state.", "The crystal has moments on Pd, which has no U, and in our tests on such compounds the gap in r²SCAN+U was typically a third of HSE06's."], "on_the_method": {"known_error": "We have no test on magnets or on bands as narrow as its holes', whose masses depend strongly on the functional and the U, and whose real carriers often hop as small polarons."}}, "run_times": {"this_property": ["r²SCAN+U single point with band energies, 7 runs (30 atoms, 108 k-points, spin-polarised): from 32 s (bands at 1 k-point) to 4.5 min (bands at 286 k-points) on 16 vCPUs, summing to 12 min.", "BoltzTraP2, band interpolation and Boltzmann transport (30 atoms, 14 bands, 641 irreducible k-points): 25 s on 4 vCPUs (Intel Xeon).", "Together these used 3.3 vCPU-hours."]}}